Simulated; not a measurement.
{"formula": "CuI", "space_group": "F-43m", "property": "effective masses", "method": {"name": "r²SCAN+rVV10 without spin–orbit coupling or phonons, as the bare bands' conductivity masses, averaged over each edge's carriers at 300 K", "program": "The DFT code and BoltzTraP2 26.3.1", "known_error": "In our tests against HSE06 with spin–orbit coupling, r²SCAN's mean masses were 8% off for the electrons of 12 semiconductors and 13% off for the holes of nine, which were mostly too light."}, "notes": ["The distance to the next band is the least at one k-point, among the states within 0.1 eV of the edge.", "Spin–orbit coupling on its heavy atoms can change the masses markedly.", "Spin–orbit coupling splits a degenerate valence top, and in our tests on nine cubic crystals made the holes' density-of-states mass 1.8 times lighter.", "The remaining notes are on the crystal's structure and ground state.", "A real form can lie above another if it is made at high pressure or temperature. DFT can also misrank two forms, as r²SCAN puts rutile above anatase, and hcp Co above bcc.", "r²SCAN binds monovalent Cu in halides too weakly against divalent Cu and the metal, by 0.3 to 0.5 eV for each Cu atom in our tests against measurement. So it makes the real CuCl, CuBr and CuI unstable, and halides with less Cu too stable.", "r²SCAN+rVV10 puts Cu's and Ag's filled d levels too high, so such a compound's gap is typically 1 to 2 eV too narrow, and can close.", "With spin–orbit coupling a gap in r²SCAN+rVV10 is usually too narrow, so it needn't be nearer the real one than the gap without."], "caution": "The crystal's structure or ground state is in some doubt; see the notes after the results.", "structure": {"cell": {"a": 5.981}, "sites": [["Cu", "4a", 0, 0, 0], ["I", "4c", 0.25, 0.25, 0.25]], "relaxed_in": "r²SCAN+rVV10", "starting_structure": "a measured one from the Crystallography Open Database"}, "values": {"electron_mass_mₑ": 0.19, "electron_density_of_states_mass_mₑ": 0.18, "effective_density_of_conduction_states_at_300_K_per_cm3": 2e+18, "conduction_bottom_at": "Γ", "distance_to_the_next_conduction_band_eV": 3.34, "hole_mass_mₑ": 0.79, "hole_density_of_states_mass_mₑ": 2.2, "effective_density_of_valence_states_at_300_K_per_cm3": 8e+19, "valence_top_at": "Γ", "distance_to_the_next_valence_band_eV": 0.0}, "measured": ["The measured electron mass is 0.3 mₑ (quoted by Ahn and Park, Scientific Reports, 2016).", "A mass that is measured cold, with few carriers, is for the band's edge, and in a polar crystal is raised by phonons, unless it has been corrected for that. A light band usually flattens away from its edge, so a mean over warm carriers is somewhat heavier.", "Measured: electron mass 0.33 m_e (weighted average over directions).", "Measured: electron mass 0.3 m_e (γ, zincblende).", "Measured: electron mass 0.33 m_e (from emission band temperature shift, exciton-electron collision emission).", "Measured: hole mass 1.4 m_e (γ).", "Measured: hole mass 1.4 m_e (from emission band temperature shift, exciton-electron collision emission)."], "ground_state": {"method": "r²SCAN+rVV10", "program": "dft", "energy_above_hull_meV_per_atom": 26, "magnetic_order": "none"}, "notes_on_the_results": {"notes": ["Three bands meet at the valence top, to within 5 meV.", "The remaining notes are on the crystal's structure and ground state.", "Another structure of this formula, one from the Materials Project in space group P3m1, lies 12 meV per atom below the crystal."]}, "run_times": {"this_property": ["r²SCAN+rVV10 single point with band energies, 7 runs (2 atoms, 6×6×6 k-mesh): from 4 s (bands at 1 k-point) to 7 s (bands at 320 k-points) on 4 vCPUs (AMD EPYC), summing to 40 s.", "BoltzTraP2, band interpolation and Boltzmann transport (2 atoms, 4 bands, 385 irreducible k-points): 28 s on 4 vCPUs (AMD EPYC).", "Together these used 4.5 vCPU-minutes."]}}